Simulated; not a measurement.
{"formula": "LiMoSiO4", "space_group": "Cmcm", "property": "electric field gradients and quadrupole couplings", "method": {"name": "r²SCAN+U (U = 2.7 eV on Mo)", "program": "dft", "known_error": "In our tests on 74 crystals, none a known magnet or with a U, 83 quadrupole couplings lay typically 10% from the measured ones, but small ones can be far off, and in four salts with nearly degenerate d orbitals Fe's Mössbauer splittings were mostly 1.6 to 3 times too large."}, "notes": ["The gradients are for atoms at rest. Vzz is the tensor's principal value of largest size. A coupling is the size of eQVzz/h, for the isotope's tabulated quadrupole moment Q (Stone, IAEA, INDC(NDS)-0833, 2021). A site's number counts its element's sites in the structure's order.", "The gradients are those of the magnetic state, whose order, uneven filling of the orbitals or slight distortion can give a site a gradient or an asymmetry that the structure's symmetry forbids. Where it makes a site's atoms differ, the largest is given. An NQR line leaves out the hyperfine field of that order, which would split it.", "The remaining notes are on the crystal's structure and ground state.", "The gap in r²SCAN+U may be too narrow, but a U on Mo or W can also open a gap in a crystal that is really a metal.", "r²SCAN+U can choose the wrong magnetic order, or give one to a crystal that really has none."], "caution": "Some of these results are doubtful; see the notes after them.", "values": {"sites": {"Li": {"Vzz_1e21_V_per_m2": -0.26, "asymmetry": 0.09, "Vzz_axis": "along c", "isotope": "7Li", "quadrupole_coupling_size_MHz": 0.247, "highest_NQR_line_MHz": 0.124}, "Mo": {"Vzz_1e21_V_per_m2": -8.91, "asymmetry": 0.31, "isotope": "95Mo", "quadrupole_coupling_size_MHz": 4.74, "highest_NQR_line_MHz": 1.4}, "Si": {"Vzz_1e21_V_per_m2": 2.14, "asymmetry": 0.93}, "O1": {"Vzz_1e21_V_per_m2": 6.48, "asymmetry": 0.82, "isotope": "17O", "quadrupole_coupling_size_MHz": 4.01, "highest_NQR_line_MHz": 1.09}, "O2": {"Vzz_1e21_V_per_m2": 5.83, "asymmetry": 0.9, "isotope": "17O", "quadrupole_coupling_size_MHz": 3.61, "highest_NQR_line_MHz": 0.969}}}, "structure": {"cell": {"a": 5.612, "b": 8.491, "c": 6.161}, "sites": [["Li", "4c", 0, 0.3372, 0.25], ["Mo", "4a", 0, 0, 0], ["Si", "4c", 0, 0.6502, 0.25], ["O", "8f", 0, 0.2464, 0.5326], ["O", "8g", 0.2309, 0.5258, 0.25]], "relaxed_in": "r²SCAN+U (U = 2.7 eV on Mo)", "starting_structure": "a calculated one from the Alexandria database"}, "ground_state": {"method": "r²SCAN+U", "program": "dft", "energy_above_hull_meV_per_atom": 0, "magnetic_order": "antiferromagnetic"}, "notes_on_the_results": {"notes": ["Where the asymmetry is near 1, Vzz's sign and axis say little.", "The remaining notes are on the crystal's structure and ground state.", "A U works against bonds between atoms of Mo or W, and favours moments in their place. In this crystal, atoms of Mo or W have moments, and their polyhedra share edges or faces. Not all such neighbours really bond. But if these do, their moments, their couplings and the gap may be false, and a form with shorter bonds may be more stable. An oxide may also seem much more stable than it is: of 36 with such moments, the U lowered the energy above the hull in 28, and by over 100 meV per atom in 11."]}, "run_times": {"this_property": ["r²SCAN+U single point with electric field gradients (28 atoms, 140 k-points, spin-polarised): 25 s on 16 vCPUs (Intel Xeon)."]}}